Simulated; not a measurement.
{"formula": "Ba5(PO4)3F", "space_group": "P6_3/m", "property": "electric field gradients and quadrupole couplings", "method": {"name": "r²SCAN", "program": "dft", "known_error": "In our tests on 74 crystals, 83 quadrupole couplings of various elements lay typically 10% from the measured ones, and within 25% four times in five, though small ones can be far off."}, "notes": ["The gradients are for atoms at rest. Vzz is the tensor's principal value of largest size. A coupling is the size of eQVzz/h, for the isotope's tabulated quadrupole moment Q (Stone, IAEA, INDC(NDS)-0833, 2021). A site's number counts its element's sites in the structure's order.", "The remaining notes are on the crystal's structure and ground state.", "The gap in r²SCAN is typically 20 to 30% too narrow, by our tests."], "caution": "Some of these results are doubtful; see the notes after them.", "structure": {"cell": {"a": 10.186, "c": 7.757}, "sites": [["Ba", "4f", "1/3", "2/3", 0.0001], ["Ba", "6h", 0.2597, 0.0193, 0.25], ["P", "6h", 0.0339, 0.6317, 0.25], ["O", "6h", 0.1194, 0.5417, 0.25], ["O", "6h", 0.4797, 0.3406, 0.25], ["O", "12i", 0.0812, 0.7339, 0.0881], ["F", "2a", 0, 0, 0.25]], "relaxed_in": "r²SCAN", "starting_structure": "a calculated one from the Materials Project"}, "values": {"sites": {"Ba1": {"Vzz_1e21_V_per_m2": -7.77, "asymmetry": 0.0, "isotope": "137Ba", "quadrupole_coupling_size_MHz": 44.4, "highest_NQR_line_MHz": 22.2}, "Ba2": {"Vzz_1e21_V_per_m2": 1.82, "asymmetry": 0.83, "isotope": "137Ba", "quadrupole_coupling_size_MHz": 10.4, "highest_NQR_line_MHz": 5.76}, "P": {"Vzz_1e21_V_per_m2": 0.29, "asymmetry": 0.06}, "O1": {"Vzz_1e21_V_per_m2": 7.77, "asymmetry": 0.02, "Vzz_axis": "at right angles to c (towards a neighbouring P)", "isotope": "17O", "quadrupole_coupling_size_MHz": 4.81, "highest_NQR_line_MHz": 1.44}, "O2": {"Vzz_1e21_V_per_m2": 8.03, "asymmetry": 0.17, "Vzz_axis": "at right angles to c (towards a neighbouring P)", "isotope": "17O", "quadrupole_coupling_size_MHz": 4.97, "highest_NQR_line_MHz": 1.48}, "O3": {"Vzz_1e21_V_per_m2": 7.7, "asymmetry": 0.17, "Vzz_axis": "towards a neighbouring P", "isotope": "17O", "quadrupole_coupling_size_MHz": 4.77, "highest_NQR_line_MHz": 1.42}, "F": {"Vzz_1e21_V_per_m2": 0.118, "asymmetry": 0.0}}}, "ground_state": {"method": "r²SCAN", "program": "dft", "energy_above_hull_meV_per_atom": 0, "magnetic_order": "none"}, "notes_on_the_results": {"notes": ["By Löwdin's projections, O1's p orbital along the axis of Vzz holds 1.55 electrons, and the two across it 1.76 each on average; O2's p orbital along the axis of Vzz holds 1.55 electrons, and the two across it 1.76 each on average; O3's p orbital along the axis of Vzz holds 1.56 electrons, and the two across it 1.76 each on average. These counts move charge from anions to cations, so they compare only between sites with like neighbours, and to about 0.03 electron. In our tests such counts followed large changes of a gradient, but not always those of about 10%.", "Where the asymmetry is near 1, Vzz's sign and axis say little.", "The remaining notes are on the crystal's structure and ground state.", "The crystal's relaxation began in space group P6_3 with 42 atoms in the primitive cell, and ended within 0.03 Å of the higher symmetry of space group P6_3/m."]}, "run_times": {"this_property": ["r²SCAN single point with electric field gradients (42 atoms, 80 k-points): 21 s on 16 vCPUs (AMD EPYC).", "r²SCAN single point (42 atoms, 80 k-points): 33 s on 16 vCPUs (AMD EPYC).", "Together these used 14 vCPU-minutes."]}}